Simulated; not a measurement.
{"fragment": "cyclo[CH2CH2CH2CHCHCH]", "formula": "C6H9", "face": "W(110)", "about": "Part of a network of reactions for the thermal atomic layer deposition of W on itself. The slab was cut from the crystal at rev-vdW-DF2's lattice (a = 3.172 Å), and is 6.7 Å thick, with its lowest 50% of atoms held. In rev-vdW-DF2's tests of this slab with Cl, CO and an adatom, a finer k-mesh than the energies' moved an energy of adsorption by up to 0.04 eV (2.1%), a wider cell (where the site was the same) by 0.010 eV (0.5%), and more held layers by 0.02 eV (0.8%), where the percentages are of those energies' mean size.", "method": "Plane-wave PAW DFT. rev-vdW-DF2 made the structures and vibrations, from starts that learned potentials proposed, and r²SCAN+rVV10, optB88-vdW and RPBE are single points on those structures. optB88-vdW is close kin to rev-vdW-DF2, so their agreement shows little, and RPBE has no dispersion, so it binds large fragments too weakly. A star marks what is adsorbed. Each fragment is alone in its cell on a clean face, where a film that grows is crowded and rough. Energies are electronic, with no zero-point energy unless they say so. The slab is W64, with its lowest 32 atoms held, in a cell of 1.14 nm² by 25 Å, with a dipole correction. Its k-mesh is 3×3 for structures and 3×3 for energies, which are extrapolated from a Gaussian smearing of 0.2 eV. Each energy had a search for lower electronic states. rev-vdW-DF2's also tested for a magnet, and the other methods have spin only where it found one. Free molecules and solids were relaxed in rev-vdW-DF2 too, in cells and meshes of their own, and each method has one cutoff for them and the slab. Atoms count as bonded within 1.22 times the sum of their covalent radii plus 0.1 Å, and hollows of different stacking aren't told apart. Wavenumbers are with the slab held still, so by the reduced mass the stretch of a bond to one of its atoms is too low, by up to about half where that atom is much the lighter.", "search": "The learned potential PET-MAD relaxed 112 starts, which were made by docking it at random sites. It then tried 96 changes to the lowest. Another learned potential relaxed 144 more starts. DFT relaxed 5 of the proposed structures.", "known_errors": ["Against 9 binding energies of H, O and small molecules on Ru, Rh and Ir, derived from measurements, the mean absolute error was 0.33 eV (29% of the mean size) in rev-vdW-DF2, 0.49 (43%) in r²SCAN+rVV10, 0.33 (29%) in optB88-vdW and 0.29 (25%) in RPBE. In rev-vdW-DF2, all of them were too strong. RPBE's error is mostly that of NH₃ and two alkanes, which it binds too weakly or not at all. In rev-vdW-DF2, 7 differences between them of over 0.2 eV (0.61 on average) were 25% off, and 100% had the right sign. So rev-vdW-DF2 missed our pass mark (0.2 eV and 25%, with differences under 50% off and 85% right in sign). Trends between faces are barely tested. No measured case had a halogen, a precursor or a large ligand, or was on Mo or a compound.", "A random 75 early fragments were searched again, about three times as hard and from another seed. In rev-vdW-DF2 that found a state over 0.1 eV lower (3% of a mean formation energy) in 6 of them, by at most 0.8 eV. The larger ones among them had had about 50 to 65 starts on PET-MAD, where later ones have 112."], "first_starts_that_became_something_else_on_PET-MAD": {"cyclo[CCHCH2CH2CH2CH]* + H*": 7, "cyclo[CCH2CH2CH2CHCH]* + H*": 6, "CHCH2CH2CH2CHCH*": 1, "[CH]1[CH]2[CH2][CH2][CH2][CH]12*": 1}, "formation_energy_eV": {"reaction": "6 CH4(g) → cyclo[CH2CH2CH2CHCHCH]* + 7.5 H2(g)", "rev-vdW-DF2": 3.62, "r²SCAN+rVV10": 3.95, "optB88-vdW": 3.8, "RPBE": 5.9, "range": "2.28 eV, 53% of their mean size (0.33 eV without RPBE)", "signs": "agree"}, "in_rev-vdW-DF2": {"bonded": "C to 2 W (×3)", "bonds_to_the_slab_Å": {"C1–W(s)": [2.16, 2.41], "C3–W(s)": [2.4, 2.63], "C14–W(s)": [2.28, 2.54]}, "own_bonds_Å": {"C1–C3": 1.5, "C3–C5": 1.54, "C5–C8": 1.53, "C8–C11": 1.53, "C1–C14": 1.48, "C11–C14": 1.52}, "bader_charge_e": -0.96, "bader_charges_e": {"C1": -0.36, "C3": -0.34, "C5": 0.05, "C8": 0.04, "C11": 0.05, "C14": -0.3}, "work_function_eV": {"clean": 5.02, "with_it": 4.18}, "d_band_centre_of_the_bonded_atoms_when_clean_eV": 0.0, "largest_move_of_a_slab_atom_Å": 0.07, "wavenumbers_cm-1": "67 100 153 197 228 284 328 371 454 493 573 611 760 798 831 838 870 914 916 988 1002 1012 1086 1102 1131 1136 1171 1223 1237 1251 1310 1313 1323 1376 1413 1422 2533 2589 2600 2712 2880 2884 2934 2934 2969", "poses_and_their_eV_above_it_on_the_structures_mesh": [["C to 2 W (×3)", 0.0], ["C to 1 W (×3); C to 3 W; H to 1 W (×2); C to 2 W", 0.12], ["C to 3 W; H to 1 W; C to 1 W (×2)", 0.18], ["C to 2 W (×2); H to 1 W (×2); C to 1 W (×2)", 0.19]], "structure_Å": "C1 0.00 0.00 1.85; H2 -1.10 0.00 2.13; C3 0.77 -1.27 1.97; H4 0.04 -2.13 2.08; C5 1.79 -1.33 3.12; H6 2.43 -2.22 3.03; H7 1.22 -1.45 4.07; C8 2.65 -0.07 3.19; H9 3.27 -0.09 4.11; H10 3.38 -0.10 2.35; C11 1.86 1.23 3.12; H12 1.35 1.39 4.09; H13 2.55 2.08 2.98; C14 0.79 1.23 2.03; H15 0.11 2.13 2.13; W(s) -1.56 0.16 0.02; W(s) 1.20 0.14 0.07; W(s) 2.15 -2.43 0.04; W(s) 0.30 2.72 0.04"}, "run_times": ["a search for a fragment's poses with the learned potential PET-MAD (79 atoms): 704 s on 16 vCPUs (Intel Xeon).", "relaxations with a learned potential, and not DFT (79 atoms): 16 s on one shared H100.", "rev-vdW-DF2 relaxation of a slab, 6 runs (64 to 79 atoms): 78 to 1,061 s each on 16 vCPUs (AMD EPYC, Intel Xeon).", "rev-vdW-DF2 single point on a slab, with a search for lower electronic states, 3 runs (64 to 79 atoms): 122 to 1,030 s each on 16 vCPUs (AMD EPYC, Intel Xeon).", "r²SCAN+rVV10 single point on a slab, with a search for lower electronic states, 2 runs (64 to 79 atoms): 151 to 482 s each on 16 vCPUs (AMD EPYC, Intel Xeon).", "optB88-vdW single point on a slab, with a search for lower electronic states, 2 runs (64 to 79 atoms): 45 to 127 s each on 16 vCPUs (AMD EPYC, Intel Xeon).", "RPBE single point on a slab, with a search for lower electronic states, 2 runs (64 to 79 atoms): 29 to 60 s each on 16 vCPUs (AMD EPYC, Intel Xeon).", "rev-vdW-DF2 force constants of an adsorbate by finite differences in the DFT code, 3 runs (79 atoms): 871 to 1,949 s each on 16 vCPUs (AMD EPYC, Intel Xeon)."]}